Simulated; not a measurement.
{"formula": "YbNiIn2", "space_group": "Cmcm", "property": "electric field gradients and quadrupole couplings", "method": {"name": "r²SCAN", "program": "our DFT code", "known_error": "In our tests on 74 crystals, 83 quadrupole couplings of various elements lay typically 10% from the measured ones, and within 25% four times in five, though small ones can be far off."}, "notes": ["The gradients are for atoms at rest. Vzz is the tensor's principal value of largest size. A coupling is the size of eQVzz/h, for the isotope's tabulated quadrupole moment Q (Stone, IAEA, INDC(NDS)-0833, 2021).", "Spin–orbit coupling is left out, which can move the gradients at and beside Yb and In. In our tests it moved some heavy elements' by next to nothing, and Bi's in Bi₂Se₃ by over half.", "The gradient at Ni is less sure than the known error says. In our repeats of gradients over 0.3 × 10²¹ V/m² that passed our other checks, our DFT code's and VASP's sizes differed by over a quarter at 17 of 48 sites of Ni and 12 of 44 of Ir, against 4% of all others.", "The remaining notes are on the crystal's structure and ground state.", "r²SCAN binds trivalent Yb too weakly, by about 0.6 eV for each Yb atom beyond its usual error, and divalent YbCl₂ by 0.4, in our tests against measurement. It also puts Yb's filled 4f levels too high, which narrows the gap of a compound of divalent Yb or closes it."], "caution": "Some of these results are doubtful; see the notes after them.", "values": {"sites": {"Yb": {"Vzz_1e21_V_per_m2": null}, "Ni": {"Vzz_1e21_V_per_m2": -1.98, "asymmetry": 0.06, "isotope": "61Ni", "quadrupole_coupling_size_MHz": 7.76, "highest_NQR_line_MHz": 3.88}, "In": {"Vzz_1e21_V_per_m2": 8.83, "asymmetry": 0.32, "Vzz_axis": "along b", "isotope": "115In", "quadrupole_coupling_size_MHz": 165, "highest_NQR_line_MHz": 27.2}}}, "structure": {"cell": {"a": 4.273, "b": 10.281, "c": 7.546}, "sites": [["Yb", "4c", 0, 0.0625, 0.25], ["Ni", "4c", 0, 0.7815, 0.25], ["In", "8f", 0, 0.352, 0.0517]], "relaxed_in": "r²SCAN", "starting_structure": "a measured one from the Crystallography Open Database"}, "ground_state": {"method": "r²SCAN", "program": "our DFT code", "energy_above_hull_meV_per_atom": 0, "magnetic_order": "none"}, "notes_on_the_results": {"notes": ["In 10²¹ V/m², Vzz comes out as +10.1 (asymmetry 0.88) at Yb. That isn't given as a value, since the f shell may be partly filled, and this calculation can't be relied on for which of its orbitals are filled.", "By Löwdin's projections, In's p orbital along the axis of Vzz holds 0.69 electrons, and the two across it 0.78 each on average. These counts move charge from anions to cations, so they compare only between sites with like neighbours, and to about 0.03 electron. In our tests an imbalance of under 0.2 electron followed the gradient poorly.", "At Ni, a coarser mesh of k-points may change the gradient by up to a quarter, or by 0.04 × 10²¹ V/m² where it is small.", "Where the asymmetry is near 1, Vzz's sign and axis say little.", "The remaining notes are on the crystal's structure and ground state.", "One structure of this formula that might lie lower, YbNiIn₂ (a second form in space group Cmcm, with 40 atoms in its primitive cell), went uncalculated, so the energy above the hull may be too low.", "Spin–orbit coupling takes the ground state's density of states at the Fermi level from 0.86 to 1.93 per eV per atom. So large a change may come from a sharp peak, and is then unreliable."]}, "run_times": {"this_property": ["Our DFT code, r²SCAN single point with electric field gradients, 2 runs (8 atoms): 20 s (1,344 k-points) and 36 s (2,520 k-points) on 16 vCPUs (AMD EPYC).", "Our DFT code, r²SCAN single point (8 atoms, 540 k-points): 45 s on 4 vCPUs (AMD EPYC).", "Together these used 18 vCPU-minutes."]}}